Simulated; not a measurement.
{"material": "amorphous SiO₂/largely crystalline HfO₂ with an oxide layer of 75% Sr and 25% Ti", "family": "dipole layers between amorphous silica and largely crystalline hafnia", "design": {"dopant": "Ti", "codopant": "Sr", "share": 75}, "added_cations_1e14_per_cm2": {"Sr": 5.44, "Ti": 1.81}, "method": "Learned potentials made this structure. NEP89 quenched the two films, and PET-MAD relaxed them, and then, with every mass set to 25 u, melted the middle of the stack at 5000 K, held it at 3200 K for 4.5 ps, cooled it to 1400 K in 9 ps and then to 100 K, and relaxed it. r²SCAN at 500 eV (PAW, Γ point, dipole correction) then relaxed it for up to 12 steps, towards 0.12 eV/Å. Atoms tagged 0 stayed where the potentials put them, and those tagged 2 moved as one body. The undoped stacks' and crystalline oxides' values were calculated beforehand in the DFT code, with the same PAW files. A threshold shift is the vacuum step of a blank, which is the same stack with a layer of HfO₂, less this stack's.", "check_against_measurements": "This method missed its check: for six elements, differences between mean shifts were 0.32 V off, where 0.25 was allowed and predicting no change gives 0.44. That supports a large change's direction, and not its size. The other quantities are unchecked. Measured with Sr alone, in other stacks: the most negative of five caps of unknown dose (Kirsch et al., Applied Physics Letters, 2008), whose shifts were 0.25 to 0.6 V in size (Sivasubramani et al., VLSI Symposium 2007). Measured with Ti alone, in other stacks: about +0.25 V for 1 nm of its oxide (Maeng et al., Applied Physics Letters 96, 082905, 2010).", "limits": "There is no silicon channel, gate metal or fixed charge, and the layer was put at the interface by hand. The potentials have no explicit long-range electrostatics. PET-MAD's energies favour large dipoles more than r²SCAN's do, so it probably exaggerates differences between layers. The slab's free faces can set its gap. The melt's height is fixed by an assumed volume for each oxide, which the added thickness mostly repeats.", "note": "This is one small glass. Its step scatters from glass to glass by 0.6 to 1.2 V, depending on the layer, so only the mean of many is a prediction. A state's shares are as the DFT code divides it among the atoms, and another division would give other shares.", "zero_of_the_shifts": "The blank only adds HfO₂ to HfO₂, which should shift nothing, yet its vacuum step lies 0.26 ± 0.05 V from that of the stack with no layer, for an unknown cause. So the zero of these shifts is unsure by about that much, and those from the blank were mostly more negative than the measured ones.", "threshold_shift_of_all_cells_V": {"mean": -0.927, "standard_error": 0.08, "cells": 128, "mean_from_the_stack_with_no_layer": -0.662}, "r2SCAN": {"vacuum_step_hafnia_less_silica_eV": -0.434, "slab_gap_eV": 4.206, "highest_filled_state_shares": {"O": 0.95, "Si": 0.0, "Hf": 0.04, "Sr": 0.0, "Ti": 0.0}, "lowest_empty_state_shares": {"O": 0.26, "Si": 0.01, "Hf": 0.07, "Sr": 0.01, "Ti": 0.66}, "threshold_shift_V": -1.388, "largest_force_left_eV_per_angstrom": 0.073, "dopants": {"Sr": {"effective_coordination_number": 4.7, "oxygen_bond_angstrom": 2.485, "share_of_its_oxygens_on_Si": 0.42, "share_of_its_oxygens_on_Hf": 0.54}, "Ti": {"effective_coordination_number": 4.0, "oxygen_bond_angstrom": 1.841, "share_of_its_oxygens_on_Si": 0.33, "share_of_its_oxygens_on_Hf": 0.44}}, "Si_O_Si_bridges": 43, "oxygens_on_one_Si": 10, "O_O_bonds": 0}, "structure_from_the_learned_potentials": {"cell_angstrom": [10.5, 10.5, 29.0], "elements": "O O Si O O O O O O Si Si Si Si O O Si O Si O O O Si Si O O Si O O Si O O O O Si O Si Si O O Si O O O O O O O O Si O O O Si O O O O Si Si Si Si O Si Si O O O O O Si O O Hf O O Hf O Hf Hf O O O Hf Hf O O Hf O Hf O Hf O O O Hf O Hf O O O O O Hf O O O O O O O O O O O O O O O O Hf O O Hf Hf O O O Hf O O Hf Hf O O O Hf O O Hf Hf O Hf Hf Hf O O O O O Sr Ti Ti Sr O Sr Sr Sr O Sr O O O", "tags": "110010010100100011101110111010101001111001101001011001010110000100111010212121212121211122222212111112212222111211112111111211222211222212212122111111111111111111", "positions_angstrom": [[9.432, 2.596, 12.828], [4.398, 8.542, 9.866], [0.344, 5.976, 6.141], [9.718, 9.804, 5.329], [5.056, 1.958, 10.176], [4.152, 6.838, 7.828], [7.251, 0.693, 5.214], [8.919, 4.078, 10.751], [0.529, 8.757, 7.448], [6.245, 1.021, 10.779], [0.458, 9.596, 8.82], [3.5, 6.407, 6.401], [7.044, 7.351, 12.17], [6.832, 5.11, 6.691], [0.654, 3.058, 7.872], [5.507, 4.121, 6.559], [6.778, 10.461, 9.688], [9.367, 8.644, 11.056], [7.887, 5.728, 9.049], [6.113, 8.684, 7.833], [1.821, 2.794, 9.957], [4.994, 3.508, 9.662], [7.624, 4.989, 10.457], [4.323, 5.068, 5.944], [10.454, 7.361, 11.234], [1.435, 7.221, 10.485], [8.236, 3.587, 17.642], [5.189, 3.599, 8.067], [0.616, 2.1, 9.164], [5.562, 2.706, 5.687], [7.519, 5.815, 11.859], [8.28, 10.356, 7.417], [5.79, 0.332, 12.179], [6.818, 10.139, 8.1], [4.544, 0.043, 5.297], [2.128, 4.329, 10.504], [8.36, 4.741, 16.428], [3.71, 9.323, 12.486], [9.601, 9.38, 9.654], [5.759, 1.071, 5.851], [3.595, 9.379, 7.448], [5.433, 7.437, 12.005], [5.211, 9.877, 14.617], [9.48, 6.137, 7.07], [1.619, 4.353, 11.991], [8.721, 3.647, 7.421], [3.735, 7.748, 5.439], [1.546, 8.658, 9.682], [0.486, 8.895, 5.814], [9.893, 1.839, 10.177], [7.827, 8.141, 10.986], [1.92, 6.02, 6.618], [4.563, 8.34, 8.252], [7.488, 1.934, 11.263], [1.916, 9.595, 5.369], [6.254, 4.2, 10.378], [0.292, 7.362, 5.244], [4.098, 8.159, 11.411], [4.564, 0.022, 13.261], [8.717, 0.44, 5.945], [3.476, 9.358, 5.819], [0.119, 4.393, 5.662], [10.071, 3.192, 6.656], [9.008, 2.524, 11.321], [9.642, 1.796, 5.944], [0.574, 0.648, 8.444], [1.533, 5.741, 9.783], [3.678, 1.269, 13.591], [3.744, 4.341, 10.244], [8.234, 5.179, 7.558], [9.539, 9.626, 12.311], [5.866, 0.78, 7.447], [6.632, 5.965, 22.26], [9.806, 5.573, 16.657], [4.883, 7.078, 21.969], [6.562, 7.074, 18.332], [6.631, 4.592, 23.732], [4.874, 4.33, 19.663], [1.385, 3.301, 23.36], [1.668, 7.888, 19.271], [3.134, 4.592, 23.731], [6.602, 0.621, 20.091], [8.384, 8.552, 23.356], [1.327, 5.08, 16.154], [1.386, 9.807, 21.773], [7.683, 7.764, 13.581], [8.433, 4.5, 19.648], [10.09, 3.246, 19.541], [3.132, 5.965, 22.257], [3.133, 9.842, 23.732], [10.133, 0.718, 22.256], [10.133, 4.595, 23.733], [3.133, 2.151, 23.786], [6.633, 7.401, 23.785], [1.22, 9.856, 19.47], [1.385, 4.556, 21.776], [10.431, 6.882, 18.363], [10.242, 5.77, 20.143], [4.96, 5.766, 18.202], [6.888, 8.418, 16.902], [1.516, 7.201, 16.847], [8.381, 4.556, 21.777], [8.384, 3.301, 23.359], [6.89, 5.525, 16.507], [10.133, 2.153, 23.784], [3.132, 7.401, 23.782], [4.883, 1.83, 21.969], [10.133, 7.404, 23.784], [8.159, 0.524, 17.959], [3.416, 5.511, 16.318], [4.438, 8.215, 18.498], [8.382, 9.806, 21.772], [9.783, 8.709, 18.821], [10.35, 8.592, 14.81], [5.29, 0.349, 17.858], [3.145, 0.111, 19.97], [8.383, 7.081, 21.968], [3.216, 5.71, 20.115], [6.557, 5.741, 20.162], [6.7, 1.95, 18.174], [10.106, 0.4, 20.197], [8.413, 6.268, 18.544], [6.519, 10.178, 16.106], [6.633, 0.716, 22.259], [1.446, 5.234, 18.271], [3.116, 3.127, 19.54], [10.132, 9.844, 23.725], [1.384, 8.551, 23.356], [4.883, 9.803, 21.775], [1.385, 1.833, 21.969], [8.38, 9.909, 19.616], [1.355, 4.049, 19.834], [4.884, 4.554, 21.774], [6.634, 2.151, 23.785], [6.634, 9.842, 23.731], [4.884, 8.549, 23.358], [6.792, 8.577, 19.678], [8.383, 1.832, 21.968], [3.133, 0.716, 22.26], [3.057, 6.753, 18.271], [1.383, 7.081, 21.967], [5.001, 9.788, 19.601], [10.132, 5.967, 22.26], [4.884, 3.3, 23.358], [8.182, 10.488, 14.94], [8.597, 4.041, 15.013], [1.521, 3.11, 16.033], [1.343, 5.681, 14.327], [5.08, 3.3, 17.683], [3.144, 1.691, 17.478], [5.124, 4.666, 16.366], [8.95, 9.122, 14.011], [2.884, 3.44, 13.793], [1.242, 0.319, 17.792], [9.984, 1.605, 16.691], [7.122, 2.468, 13.984], [2.058, 7.928, 14.531], [5.133, 3.921, 14.794], [9.928, 5.041, 13.049], [2.732, 7.254, 11.51], [6.705, 3.272, 19.744], [6.652, 1.716, 16.164]]}, "structure_after_r2SCAN": {"cell_angstrom": [10.5, 10.5, 29.0], "elements": "O O Si O O O O O O Si Si Si Si O O Si O Si O O O Si Si O O Si O O Si O O O O Si O Si Si O O Si O O O O O O O O Si O O O Si O O O O Si Si Si Si O Si Si O O O O O Si O O Hf O O Hf O Hf Hf O O O Hf Hf O O Hf O Hf O Hf O O O Hf O Hf O O O O O Hf O O O O O O O O O O O O O O O O Hf O O Hf Hf O O O Hf O O Hf Hf O O O Hf O O Hf Hf O Hf Hf Hf O O O O O Sr Ti Ti Sr O Sr Sr Sr O Sr O O O", "tags": "110010010100100011101110111010101001111001101001011001010110000100111010212121212121211122222212111112212222111211112111111211222211222212212122111111111111111111", "positions_angstrom": [[9.542, 2.743, 12.835], [4.406, 8.579, 9.862], [0.344, 5.976, 6.141], [9.718, 9.804, 5.329], [5.155, 1.97, 10.187], [4.152, 6.838, 7.828], [7.251, 0.693, 5.214], [8.978, 4.122, 10.722], [0.529, 8.757, 7.448], [6.346, 1.039, 10.799], [0.458, 9.596, 8.82], [3.5, 6.407, 6.401], [7.037, 7.374, 12.174], [6.832, 5.11, 6.691], [0.654, 3.058, 7.872], [5.507, 4.121, 6.559], [6.849, 10.49, 9.678], [9.377, 8.638, 11.069], [7.905, 5.754, 9.041], [6.113, 8.684, 7.833], [1.863, 2.837, 9.934], [5.057, 3.511, 9.671], [7.674, 5.024, 10.463], [4.323, 5.068, 5.944], [10.47, 7.353, 11.213], [1.467, 7.247, 10.489], [8.485, 4.046, 17.692], [5.189, 3.599, 8.067], [0.656, 2.107, 9.172], [5.562, 2.706, 5.687], [7.539, 5.84, 11.868], [8.28, 10.356, 7.417], [5.875, 0.281, 12.148], [6.818, 10.139, 8.1], [4.544, 0.043, 5.297], [2.2, 4.35, 10.514], [8.645, 5.144, 16.439], [3.74, 9.432, 12.488], [9.61, 9.377, 9.663], [5.759, 1.071, 5.851], [3.595, 9.379, 7.448], [5.425, 7.463, 12.0], [5.067, 10.184, 14.678], [9.48, 6.137, 7.07], [1.737, 4.397, 12.016], [8.721, 3.647, 7.421], [3.735, 7.748, 5.439], [1.557, 8.672, 9.669], [0.486, 8.895, 5.814], [9.966, 1.863, 10.221], [7.833, 8.149, 10.985], [1.92, 6.02, 6.618], [4.563, 8.34, 8.252], [7.581, 1.953, 11.313], [1.916, 9.595, 5.369], [6.319, 4.213, 10.367], [0.292, 7.362, 5.244], [4.111, 8.238, 11.427], [4.596, 0.196, 13.194], [8.717, 0.44, 5.945], [3.476, 9.358, 5.819], [0.119, 4.393, 5.662], [10.071, 3.192, 6.656], [9.085, 2.59, 11.345], [9.642, 1.796, 5.944], [0.574, 0.648, 8.444], [1.597, 5.763, 9.799], [3.801, 1.541, 13.313], [3.812, 4.353, 10.247], [8.234, 5.179, 7.558], [9.583, 9.587, 12.339], [5.866, 0.78, 7.447], [6.965, 6.454, 22.314], [10.11, 5.924, 16.691], [5.216, 7.567, 22.024], [6.862, 7.555, 18.369], [6.964, 5.08, 23.787], [5.214, 4.815, 19.713], [1.718, 3.79, 23.415], [1.966, 8.339, 19.27], [3.467, 5.081, 23.785], [6.903, 1.09, 20.139], [8.716, 9.04, 23.41], [1.654, 5.544, 16.154], [1.719, 10.295, 21.828], [7.628, 7.821, 13.588], [8.736, 4.984, 19.68], [10.458, 3.74, 19.474], [3.465, 6.454, 22.312], [3.466, 10.33, 23.786], [10.466, 1.207, 22.31], [10.466, 5.083, 23.787], [3.466, 2.64, 23.841], [6.966, 7.89, 23.839], [1.555, 10.3, 19.563], [1.718, 5.044, 21.831], [10.729, 7.357, 18.367], [10.558, 6.242, 20.175], [5.283, 6.233, 18.235], [7.098, 8.864, 16.881], [1.773, 7.66, 16.825], [8.714, 5.045, 21.832], [8.716, 3.79, 23.414], [7.192, 5.951, 16.479], [10.466, 2.642, 23.839], [3.465, 7.889, 23.837], [5.216, 2.318, 22.024], [10.466, 7.893, 23.838], [8.555, 1.092, 18.101], [3.724, 5.984, 16.361], [4.738, 8.673, 18.58], [8.714, 10.294, 21.826], [10.09, 9.175, 18.885], [10.174, 8.773, 14.956], [5.539, 0.783, 17.936], [3.469, 0.584, 20.056], [8.716, 7.569, 22.023], [3.53, 6.2, 20.149], [6.886, 6.222, 20.203], [6.992, 2.357, 18.235], [10.451, 0.889, 20.248], [8.711, 6.735, 18.559], [6.493, 10.532, 16.062], [6.966, 1.204, 22.314], [1.766, 5.724, 18.281], [3.437, 3.636, 19.596], [10.465, 10.333, 23.78], [1.717, 9.04, 23.411], [5.216, 10.292, 21.83], [1.718, 2.321, 22.024], [8.721, 10.4, 19.682], [1.696, 4.589, 19.882], [5.217, 5.042, 21.829], [6.967, 2.64, 23.84], [6.967, 10.331, 23.786], [5.216, 9.038, 23.413], [7.124, 9.061, 19.684], [8.716, 2.321, 22.023], [3.466, 1.204, 22.315], [3.368, 7.217, 18.286], [1.716, 7.57, 22.022], [5.314, 10.236, 19.684], [10.465, 6.455, 22.315], [5.217, 3.789, 23.412], [7.946, 10.687, 14.68], [8.856, 4.375, 15.053], [1.907, 3.578, 16.102], [1.552, 6.065, 14.301], [5.414, 3.772, 17.734], [3.483, 2.176, 17.595], [5.419, 5.114, 16.396], [8.826, 9.24, 14.025], [3.159, 3.728, 13.816], [1.614, 0.777, 17.903], [10.416, 2.35, 17.232], [7.355, 2.762, 14.071], [1.948, 8.425, 14.514], [5.372, 4.255, 14.876], [10.144, 5.164, 13.065], [2.742, 7.344, 11.521], [7.023, 3.742, 19.794], [6.884, 2.014, 16.227]]}, "run_times": ["melt and quench of 2 cells with the learned potential PET-MAD, 64 runs (162 atoms): 2,042 to 5,028 s each on 4 vCPUs (AMD EPYC, Intel Xeon).", "r²SCAN relaxation, 128 runs (162 atoms): 118 to 1,230 s each on 16 vCPUs (AMD EPYC, Intel Xeon).", "HSE06 single point, 4 runs (162 atoms): 370 to 527 s each on 16 vCPUs (AMD EPYC)."]}